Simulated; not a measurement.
{"property": "hyperfine couplings of a paramagnetic defect, as ESR and ENDOR would see them", "host": "4H-SiC", "formula": "SiC", "defect": "Be on a site of Si next to an interstitial H", "symbol": "Be_Si–H_i", "charge": 0, "spin_S": "1/2", "lies_on": "the quasi-cubic site of Si", "method": "Every coupling is calculated by DFT, and not measured, in the plane-wave PAW program VASP 6.6.1 (a patched build), with the tensors as in Szász, Hornos, Marsman and Gali (Phys. Rev. B 88, 075202). Each is under its method's name: the screened hybrid HSE06; DD-PBE0, an unscreened hybrid with a share of 1/ε∞ = 0.151 of exact exchange (with ε∞ from r²SCAN in our DFT code); the meta-GGA r²SCAN; or the GGA PBEsol. With less exact exchange a trapped carrier tends to spread further. The cell has 160 sites, on r²SCAN's lattice from our DFT code, with the Γ point alone, a cutoff of 400 eV and the PAW files Be_sv, C, H and Si_GW. The starting structure and the spin came from an earlier search over sites, shapes and spins, in r²SCAN and HSE06 in our DFT code. HSE06 relaxed it at that spin, aiming at forces under 0.05 eV/Å. Each method was then made self-consistent at that one structure and spin, from HSE06's orbitals. To show the one k-point's error, which is probably smaller in the hybrids, PBEsol was also run on a 2×2×2 Monkhorst–Pack mesh. The contact term includes VASP's perturbative term for the core's polarisation at C, which VASP finds with a GGA's potential in every method. It leaves out the frozen core's polarisation at Si. The calculation is scalar-relativistic, with no spin–orbit coupling, and so has no g shift and no orbital term. It has no vibrations either. Nuclear spins, moments and abundances are from EasySpin's table, after Stone (IAEA INDC(NDS)-0658 and 0650).", "lab_check": "For nuclei other than transition-metal guests' own, the method passed its check against 73 measured couplings of 45 centres: HSE06's median error in a coupling's size was 7%, with 65 within 30%. DD-PBE0's was 7%, r²SCAN's 10% and PBEsol's 19%. HSE06's median error in 16 measured quadrupole couplings' sizes was 8%, and 58 of 71 centres had the point group of their source's model. Signs weren't checked, and many of the measured values were read from abstracts or from others' tables. Another 8 measured centres have no finished calculation.", "known_error": "In tests in HSE06 on a few centres, the largest coupling of the atom with the most spin changed by up to 7% in a cell twice as large (5 centres, in SiC, AlN, Si₃N₄ and HfO₂), by up to 3% with a higher cutoff and finer grids (9 centres), and by under 1% when relaxed further (10). In the first two of those tests, weaker couplings changed by up to 11% and 6%. All of those were at the Γ point. For five more centres in smaller cells of InGaZnO₄, In₂O₃ and ZnO, three of them at a mean-value point, the higher cutoff and finer grids changed none by over 4%. In narrower gaps the spin reaches further, and the errors are larger: for Se⁺ in Si, in PBEsol, 512 sites on a mesh changed the nearest Si's coupling by about 20%, and a weaker one by over a factor of two. Each PAW file was tested on a few small radicals or free ions, against all-electron X2C in PySCF in the same functional, with the coupling's operator by our own code. Each isotope below has VASP's error in a for the worst test with s-like spin, and for the worst with pure p or d spin, whose a comes from polarisation alone, where there was such a test. Those errors are percentages of the all-electron HSE06 value, and a positive one lies on the side away from zero. With p or d spin, much of r²SCAN's and PBEsol's difference from HSE06 in a is this error in the core's treatment, so b and the atoms' spins compare the functionals more fairly. The field gradients weren't tested in that way. Quadrupole couplings of B, Zn, Ga, Ge and In may be somewhat off. Searching 61 defects again, with three times the random moves, found a lower state at 7 of their 183 stable charges (4%).", "definitions": "Couplings are for H = S·A·I, with the state's whole spin S, and include the sign of the isotope's magnetic moment. The isotropic part a is the contact term. The axial part b is half of the dipolar principal value of largest size, so an axial tensor has a + 2b along its axis and a − b across it. At g = 2, 28.0 MHz splits a line by 1 mT. Vzz is the electric field gradient's principal value of largest size, and η is |Vxx − Vyy|/|Vzz|. In the methods other than HSE06, b and Vzz are from the principal values whose axes lie nearest to HSE06's. An atom's spin is the net spin, in electrons, of all the space that is nearer to it than to any other atom, so a vacancy's is shared among its neighbours. The parts by angular momentum are those within its PAW sphere, which misses much of a diffuse orbital and can take in some of a neighbour's. Places are in Å from the defect's middle. They and the axes are in the Cartesian frame of the primitive cell below. A small v is a vacancy.", "notes": ["In HSE06, DD-PBE0, r²SCAN, PBEsol and PBEsol on the mesh the spin has clearly less symmetry than the point group given, so the values there are means over unlike nuclei or directions.", "In PBEsol on the mesh a level is partly filled, or a filled one lies above an empty one, so there the state isn't a gapped ground state at this spin.", "The quadrupole coupling of Be may be somewhat too large, through its PAW file.", "In r²SCAN the a of Be is a little rough. "], "structure_in_HSE06": {"in_words": "One Be lies 0.63 Å from a 4-fold site of Si, with 1 H at 1.65 Å and 3 C at 1.74 to 1.93 Å. One H lies between the sites, with 1 C at 1.08 Å. Those two atoms are 1.65 Å apart.", "atoms_as_element_x_y_z_spin": ["Be 0.01 0.08 -0.82 0.05", "H -0.01 -0.08 0.82 0.00", "C -0.01 -0.03 1.90 0.01", "C 1.56 0.88 -0.87 0.08", "C -1.58 0.87 -0.88 0.08", "C -0.01 -1.85 -0.88 0.29", "Si -1.57 -0.92 2.37 0.00", "Si 1.55 -0.92 2.37 0.00", "Si -0.01 1.78 2.36 0.00", "C -0.01 -0.01 -3.35 0.03", "Si 1.56 0.88 -2.73 0.00", "Si -1.58 0.88 -2.74 0.00"]}, "spin_on_all_atoms_by_element": {"HSE06": {"Be": 0.05, "C": 0.91, "H": 0.01, "Si": 0.03}, "DD-PBE0": {"Be": 0.04, "C": 0.91, "H": 0.0, "Si": 0.05}, "r²SCAN": {"Be": 0.04, "C": 0.93, "H": 0.0, "Si": 0.03}, "PBEsol": {"Be": 0.03, "C": 0.89, "H": 0.0, "Si": 0.08}, "PBEsol on the mesh": {"Be": 0.04, "C": 0.87, "H": 0.01, "Si": 0.09}}, "isotopes": {"⁹Be": {"I": "3/2", "γ/2π_MHz/T": -5.983, "Q_barn": 0.0529, "natural_abundance_percent": 100.0, "tests_on_radicals": {"with s-like spin": {"all_electron_a_in_HSE06_MHz": -180, "VASP's_error_percent": {"HSE06": 0, "r²SCAN": -8, "PBEsol": 1}}, "VASP's_error_in_b_in_HSE06_percent": -4}}, "¹H": {"I": "1/2", "γ/2π_MHz/T": 42.577, "natural_abundance_percent": 99.9885, "tests_on_radicals": {"with s-like spin": {"all_electron_a_in_HSE06_MHz": 1440, "VASP's_error_percent": {"HSE06": 0, "r²SCAN": 1, "PBEsol": 0}}}}, "¹³C": {"I": "1/2", "γ/2π_MHz/T": 10.708, "natural_abundance_percent": 1.07, "tests_on_radicals": {"with s-like spin": {"all_electron_a_in_HSE06_MHz": 288, "VASP's_error_percent": {"HSE06": 1, "r²SCAN": 9, "PBEsol": 5}}, "with pure p spin": {"all_electron_a_in_HSE06_MHz": 83.2, "VASP's_error_percent": {"HSE06": 5, "r²SCAN": 40, "PBEsol": 19}}, "VASP's_error_in_b_in_HSE06_percent": 3}}, "²⁹Si": {"I": "1/2", "γ/2π_MHz/T": -8.465, "natural_abundance_percent": 4.6832, "tests_on_radicals": {"with s-like spin": {"all_electron_a_in_HSE06_MHz": -416, "VASP's_error_percent": {"HSE06": 1, "r²SCAN": -5, "PBEsol": 2}}, "with pure p spin": {"all_electron_a_in_HSE06_MHz": -145, "VASP's_error_percent": {"HSE06": 3, "r²SCAN": -15, "PBEsol": 8}}, "VASP's_error_in_b_in_HSE06_percent": -1}}}, "about_the_shells": "No symmetry was imposed on the runs. The approximate point group has those of the crystal's operations that keep the nearby atoms within 0.07 Å (0.2 Å in a flexible network, if its bonds match), and the main spins and their couplings within 15%, in HSE06 or on a mesh if one was run. Spins and tensors are averaged over it, since the supercell and its k-point often have less symmetry than the defect. Where they split like nuclei by more than that, the group found is too low. A shell is the nuclei of one element that lie about as far from the defect's middle and whose principal values match within about 5% of the largest, by symmetry or by chance. Its values are their mean, and its place, neighbours and axis are those of one of them. Only the defect's own atoms, those with the most spin and the most strongly coupled are given, and none that lies nearly as close to the defect's image in the next cell. The values are for one frozen structure, whose spin can be gathered on fewer atoms than ESR finds. A real centre that hops or tunnels between like distortions shows their average, and one on another of the host's sites may differ. This centre's point group is instead that of a tighter relaxation in our DFT code. Its atoms' places here fit that group too, but its main spins or their tensors depart from it by over 15%, so their means are rougher than usual.", "approximate_point_group": "Cs", "shells": [{"nucleus": "⁹Be", "count": 1, "role": "the defect's own", "place_Å": "0.01 0.08 -0.82", "from_the_nearest_atom_with_the_most_spin_Å": 1.93, "neighbours": "1 H at 1.65 Å and 3 C at 1.74 to 1.93 Å", "spin_on_each_atom": {"HSE06": 0.05, "DD-PBE0": 0.043, "r²SCAN": 0.036, "PBEsol": 0.032, "PBEsol on the mesh": 0.038}, "spin_in_its_sphere_in_HSE06": {"s": -0.003, "p": 0.036}, "isotropic_a_MHz": {"HSE06": 5.57, "DD-PBE0": 3.89, "r²SCAN": 4.04, "PBEsol": 1.63, "PBEsol on the mesh": 1.42}, "axial_b_MHz": {"HSE06": -1.69, "DD-PBE0": -1.39, "r²SCAN": -1.17, "PBEsol": -0.92, "PBEsol on the mesh": -1.0}, "principal_values_in_HSE06_MHz": [7.74, 6.78, 2.2], "axis_of_b_in_HSE06": "0.00 1.00 -0.01", "quadrupole_coupling_eQVzz/h_MHz": {"HSE06": 1.96, "DD-PBE0": 1.97, "r²SCAN": 1.96, "PBEsol": 1.96, "PBEsol on the mesh": 1.94}, "η_in_HSE06": 0.79}, {"nucleus": "¹H", "count": 1, "role": "the defect's own", "place_Å": "-0.01 -0.08 0.82", "from_the_nearest_atom_with_the_most_spin_Å": 2.45, "neighbours": "1 C at 1.08 Å", "spin_on_each_atom": {"HSE06": 0.005, "DD-PBE0": 0.004, "r²SCAN": 0.003, "PBEsol": 0.004, "PBEsol on the mesh": 0.005}, "isotropic_a_MHz": {"HSE06": 0.8, "DD-PBE0": 0.26, "r²SCAN": 0.09, "PBEsol": -0.35, "PBEsol on the mesh": -0.13}, "axial_b_MHz": {"HSE06": 2.14, "DD-PBE0": 1.81, "r²SCAN": 1.6, "PBEsol": 1.36, "PBEsol on the mesh": 1.5}, "principal_values_in_HSE06_MHz": [5.08, -2.19, -0.49], "axis_of_b_in_HSE06": "0.00 0.53 0.85"}, {"nucleus": "¹³C", "count": 1, "role": "the one with the most spin in HSE06", "place_Å": "-0.01 -1.85 -0.88", "neighbours": "3 Si at 1.86 to 1.87 Å and 1 Be at 1.93 Å", "spin_on_each_atom": {"HSE06": 0.29, "DD-PBE0": 0.239, "r²SCAN": 0.21, "PBEsol": 0.159, "PBEsol on the mesh": 0.177}, "spin_in_its_sphere_in_HSE06": {"s": 0.01, "p": 0.165}, "isotropic_a_MHz": {"HSE06": 29.7, "DD-PBE0": 22.0, "r²SCAN": 32.1, "PBEsol": 12.9, "PBEsol on the mesh": 15.7}, "core's_part_of_a_in_HSE06_MHz": -33.4, "axial_b_MHz": {"HSE06": 28.6, "DD-PBE0": 23.6, "r²SCAN": 20.9, "PBEsol": 15.4, "PBEsol on the mesh": 16.5}, "principal_values_in_HSE06_MHz": [86.8, 1.63, 0.56], "axis_of_b_in_HSE06": "0.00 0.95 0.31"}, {"nucleus": "¹³C", "count": 2, "place_Å": "-1.58 0.87 -0.88", "from_the_nearest_atom_with_the_most_spin_Å": 3.14, "neighbours": "1 Be at 1.78 Å and 3 Si at 1.85 to 1.87 Å", "spin_on_each_atom": {"HSE06": 0.081, "DD-PBE0": 0.075, "r²SCAN": 0.07, "PBEsol": 0.06, "PBEsol on the mesh": 0.064}, "spin_in_its_sphere_in_HSE06": {"s": 0.003, "p": 0.05}, "isotropic_a_MHz": {"HSE06": 8.22, "DD-PBE0": 6.33, "r²SCAN": 11.3, "PBEsol": 4.07, "PBEsol on the mesh": 5.02}, "core's_part_of_a_in_HSE06_MHz": -10.0, "axial_b_MHz": {"HSE06": 8.5, "DD-PBE0": 7.85, "r²SCAN": 7.34, "PBEsol": 6.05, "PBEsol on the mesh": 5.78}, "principal_values_in_HSE06_MHz": [25.2, -0.77, 0.21], "axis_of_b_in_HSE06": "-0.39 0.90 -0.18"}, {"nucleus": "²⁹Si", "count": 2, "place_Å": "1.53 -2.64 -0.19", "from_the_nearest_atom_with_the_most_spin_Å": 1.87, "neighbours": "4 C at 1.87 to 1.92 Å", "spin_on_each_atom": {"HSE06": 0.001, "DD-PBE0": 0.003, "r²SCAN": 0.001, "PBEsol": 0.005, "PBEsol on the mesh": 0.005}, "spin_in_its_sphere_in_HSE06": {"s": -0.003, "p": -0.003, "d": 0.007}, "isotropic_a_MHz": {"HSE06": 22.1, "DD-PBE0": 17.6, "r²SCAN": 17.2, "PBEsol": 9.98, "PBEsol on the mesh": 9.54}, "axial_b_MHz": {"HSE06": -0.91, "DD-PBE0": -0.83, "r²SCAN": -0.73, "PBEsol": -0.65, "PBEsol on the mesh": -0.52}, "principal_values_in_HSE06_MHz": [23.6, 22.5, 20.3], "axis_of_b_in_HSE06": "-0.51 0.83 -0.23"}, {"nucleus": "²⁹Si", "count": 1, "place_Å": "-0.02 -1.81 -2.75", "from_the_nearest_atom_with_the_most_spin_Å": 1.87, "neighbours": "4 C at 1.87 to 1.90 Å", "spin_on_each_atom": {"HSE06": 0.004, "DD-PBE0": 0.005, "r²SCAN": 0.003, "PBEsol": 0.006, "PBEsol on the mesh": 0.007}, "spin_in_its_sphere_in_HSE06": {"s": -0.002, "p": -0.002, "d": 0.008}, "isotropic_a_MHz": {"HSE06": 18.4, "DD-PBE0": 14.5, "r²SCAN": 14.3, "PBEsol": 7.45, "PBEsol on the mesh": 7.25}, "axial_b_MHz": {"HSE06": -1.22, "DD-PBE0": -0.99, "r²SCAN": -0.84, "PBEsol": -0.58, "PBEsol on the mesh": -0.89}, "principal_values_in_HSE06_MHz": [19.7, 19.5, 15.9], "axis_of_b_in_HSE06": "0.00 0.45 0.90"}, {"nucleus": "¹³C", "count": 2, "place_Å": "1.53 -4.45 -0.82", "from_the_nearest_atom_with_the_most_spin_Å": 3.03, "neighbours": "4 Si at 1.89 to 1.92 Å", "spin_on_each_atom": {"HSE06": 0.056, "DD-PBE0": 0.052, "r²SCAN": 0.049, "PBEsol": 0.043, "PBEsol on the mesh": 0.041}, "spin_in_its_sphere_in_HSE06": {"s": 0.002, "p": 0.035}, "isotropic_a_MHz": {"HSE06": 5.71, "DD-PBE0": 4.5, "r²SCAN": 8.42, "PBEsol": 3.22, "PBEsol on the mesh": 4.95}, "core's_part_of_a_in_HSE06_MHz": -7.18, "axial_b_MHz": {"HSE06": 6.21, "DD-PBE0": 5.76, "r²SCAN": 5.46, "PBEsol": 4.57, "PBEsol on the mesh": 3.79}, "principal_values_in_HSE06_MHz": [18.1, -0.68, -0.33], "axis_of_b_in_HSE06": "-0.24 0.97 0.09"}, {"nucleus": "¹³C", "count": 2, "place_Å": "-3.08 3.54 -0.82", "from_the_nearest_atom_with_the_most_spin_Å": 6.2, "neighbours": "4 Si at 1.88 to 1.91 Å", "spin_on_each_atom": {"HSE06": 0.032, "DD-PBE0": 0.032, "r²SCAN": 0.031, "PBEsol": 0.028, "PBEsol on the mesh": 0.024}, "spin_in_its_sphere_in_HSE06": {"s": 0.001, "p": 0.02}, "isotropic_a_MHz": {"HSE06": 3.02, "DD-PBE0": 2.54, "r²SCAN": 5.31, "PBEsol": 1.98, "PBEsol on the mesh": 2.79}, "core's_part_of_a_in_HSE06_MHz": -4.19, "axial_b_MHz": {"HSE06": 3.66, "DD-PBE0": 3.58, "r²SCAN": 3.51, "PBEsol": 3.08, "PBEsol on the mesh": 2.3}, "principal_values_in_HSE06_MHz": [10.3, -0.68, -0.6], "axis_of_b_in_HSE06": "-0.46 0.89 -0.03"}], "agreement_between_methods": {"about": "Each is against HSE06. The overlap is 1 − Σ|s − s′|/Σ(|s| + |s′|) over all atoms, and is 1 where their spins are the same. The counts and the mean are over the shells above that have a principal value of 5 MHz or more in HSE06, and the mean is of the changes' sizes, in the principal value whose axis lies nearest to that of HSE06's largest.", "DD-PBE0": {"overlap_of_the_atoms'_spins": 0.92, "shells_with_the_same_sign_of_a": "8 of 8", "same_strongest_shell": true, "mean_change_in_the_largest_principal_value_percent": 18}, "r²SCAN": {"overlap_of_the_atoms'_spins": 0.86, "shells_with_the_same_sign_of_a": "8 of 8", "same_strongest_shell": true, "mean_change_in_the_largest_principal_value_percent": 19}, "PBEsol": {"overlap_of_the_atoms'_spins": 0.77, "shells_with_the_same_sign_of_a": "7 of 8", "same_strongest_shell": true, "mean_change_in_the_largest_principal_value_percent": 46}}, "host_crystal": {"space_group": "P6_3mc", "primitive_cell_Å": ["3.0779 0.0000 0.0000", "-1.5390 2.6655 0.0000", "0.0000 0.0000 10.0772"], "supercell_matrix": [[0, 4, 0], [2, -1, -1], [-5, -2, 0]], "nearest_image_Å": 12.3}, "run_times": ["a rough start in PBEsol or PBEsol+U, an HSE06 relaxation, and the couplings in HSE06 and then in the three other methods, and in PBEsol on a mesh, in VASP (161 atoms): 10,355 s on 16 vCPUs (AMD EPYC)."]}